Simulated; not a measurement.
{"formula": "YPt3B", "space_group": "P2_1/m", "property": "orbital make-up of the electronic states", "method": {"name": "r²SCAN, with Löwdin's projections of the states", "program": "our DFT code", "known_error": "In our tests on 61 crystals, our DFT code and VASP agreed within 0.05 eV on a centre and 1 point on a share nine times in ten, but another choice of orbitals often changes a share by 10 to 60% of itself, and typically moves a centre by 0.1 eV, or by 0.3 for an early metal's d and 0.7 for a metal's p."}, "notes": ["Our DFT code projects the states on free atoms' orbitals, made orthogonal by Löwdin's method, and our own script averages over energy, so counts and shares are approximate.", "A shell's centre is the mean energy of the middle 80% of its filled states, over all its element's atoms, and its marks are the means around their 10% and 90% points. Its count includes its share of the bonds, so a formally empty shell has one too.", "Energies are from the Fermi level, and states are counted down to −12 eV, or −17 for Y 4d and B 2p. A shell may have gaps between its marks, so its centre is a mean and needn't be a level. Weight in a distant band can pull a mark far out, and the centre too.", "Densities of states are of both spins, and are converged to about 5%, except beside narrow peaks and in dips. Those at the Fermi level are averaged over about 0.1 eV, so beside a steep edge they take in its tail.", "The rest of the states lies in shells that aren't named, such as most elements' outer s, or in no orbital, as between the atoms. Most metals' empty p shells aren't projected on, so their neighbours' counts and shares take in part of that weight.", "The d shell of Y is wide enough to take in part of the neighbours' states, so its weight in the filled states and at the Fermi level can be too high.", "These states are calculated without spin–orbit coupling, which would split Pt 5d."], "caution": "The crystal's structure or ground state is in some doubt; see the notes after the results.", "structure": {"cell": {"a": 5.268, "b": 5.594, "c": 5.384, "beta": 96.5}, "sites": [["Y", "2e", 0.1414, 0.25, 0.2], ["Pt", "2e", 0.8665, 0.25, 0.6809], ["Pt", "4f", 0.36, 0.0062, 0.7416], ["B", "2e", 0.6284, 0.25, 0.962]], "relaxed_in": "r²SCAN", "starting_structure": "a calculated one from the Alexandria database"}, "values": {"filled_shells": {"Y 4d": {"electrons_per_atom": 2.1, "centre_eV": -3.21, "lower_mark_eV": -6.9, "upper_mark_eV": -0.5}, "Pt 5d": {"electrons_per_atom": 8.9, "centre_eV": -3.63, "lower_mark_eV": -6.0, "upper_mark_eV": -1.5}, "B 2p": {"electrons_per_atom": 2.4, "centre_eV": -5.33, "lower_mark_eV": -7.1, "upper_mark_eV": -1.5}}, "states_at_the_fermi_level_per_eV_per_atom": 0.24, "mean_states_per_eV_per_atom_in_ranges_from_the_fermi_level": {"−1.5 to 0 eV": 0.52, "−0.3 to 0 eV": 0.32, "0 to 0.3 eV": 0.2, "0 to 1.5 eV": 0.33}, "shares_at_the_fermi_level_percent": {"Pt 5d": 33, "Y 4d": 25, "B 2p": 16, "the rest": 26}, "states_at_the_fermi_level_per_eV_per_atom_of_its_element": {"Y 4d": 0.29, "Pt 5d": 0.13, "B 2p": 0.19}}, "ground_state": {"method": "r²SCAN", "program": "our DFT code", "energy_above_hull_meV_per_atom": 85, "magnetic_order": "none"}, "notes_on_the_results": {"notes": ["Within 1.5 eV of the Fermi level the density of states, per eV and atom and averaged over about 0.1 eV, is highest (0.83) at the lower end of that range. Within 1.5 eV of the Fermi level it is lowest (0.20) at +0.15 eV.", "The remaining notes are on the crystal's structure and ground state.", "The crystal lies 85 meV per atom above another structure of this formula, one built by analogy with a form of CePt₃B, in space group P4mm."]}, "run_times": {"this_property": ["Our DFT code, r²SCAN single point with density of states (10 atoms, 7×7×7 k-mesh, 1,872-point k-mesh for the density of states): 51 s on 16 vCPUs (Intel Xeon)."]}}